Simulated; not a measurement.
{"formula": "SrTi4(AsO4)6", "space_group": "R-3", "property": "lattice thermal conductivity", "of": {"temperature_K": 600}, "method": {"name": "the phonons' Boltzmann equation with three-phonon, four-phonon and isotope scattering, and wave-like tunnelling between branches, on forces from r²SCAN", "program": "The DFT code, phono3py 4.13 and FourPhonon 1.3, with our own scripts for the force constants", "known_error": "In our tests near 300 K, some in PBEsol, crystals that were too anharmonic for this method or had imaginary modes came out at 0.3 to 4 times the measured value."}, "notes": ["The crystal is taken as perfectly ordered, and any mixing of its elements on one kind of site, as in a solid solution, would usually lower the conductivity, and greatly if their masses differ widely.", "An element's sites are numbered in the order in which the structure lists them.", "Wavevectors q are in the reciprocal axes of the conventional cell.", "The remaining notes are on the crystal's structure and ground state.", "In a wide-gap oxide of Ti, V, Nb, Ta, Mo or W, the gap in r²SCAN is typically 0 to 15% below the measured edge of absorption, by our tests."], "caution": "Some of these results are doubtful; see the notes after them.", "values": {"conductivity_W_per_m_K": null}, "structure": {"cell": {"a": 8.558, "c": 23.295}, "sites": [["Sr", "3a", 0, 0, 0], ["Ti", "6c", 0, 0, 0.1465], ["Ti", "6c", 0, 0, 0.3551], ["As", "18f", 0.002, 0.2814, 0.748], ["O", "18f", 0.0138, 0.821, 0.1889], ["O", "18f", 0.0237, 0.1866, 0.0883], ["O", "18f", 0.087, 0.2161, 0.399], ["O", "18f", 0.0934, 0.2154, 0.6962]], "relaxed_in": "r²SCAN", "starting_structure": "a guess, made by putting other elements into another crystal's structure, and relaxing or resizing it with learned potentials"}, "ground_state": {"method": "r²SCAN", "program": "dft", "energy_above_hull_meV_per_atom": 0, "magnetic_order": "none"}, "notes_on_the_results": {"notes": ["The conductivity isn't settled, since at 600 K the calculated widths of its phonons are on average 10.4% of their frequencies, and we trust this perturbation theory only up to 8%. Without four-phonon scattering, whose calculated rates are unsure once they are so high, the mean width would be 6.5%. The fitted force constants give no imaginary phonon.", "The solution itself came to 1.23 W/(m K), as a mean over directions. That and the figures below may be far off, and count as no values. In our tests, crystals that were too anharmonic mostly came out at 0.4 to 0.9 times their measured conductivities, but CuI at 4 times. The force constants were fitted to the forces in 48 randomly displaced supercells, with Born charges found by perturbation theory with r²SCAN.", "By direction, the solution came to 1.22 W/(m K) in the plane of a and b, and 1.26 along c.", "The heat capacity is 2.65 MJ/(m³ K). In displacements as large as classical thermal motion's, the cubic forces are 21% of the harmonic ones. The strongest bonds set that figure, which says little of a loosely held atom. Over all the modes, most of which carry little heat, the phonons' widths are on average 10.4% of their frequencies, and would be 6.5% without four-phonon scattering. Four-phonon collisions make 33% of the scattering of those that carry the heat.", "Half of the heat is carried by phonons below 99 cm⁻¹, and nine tenths below 380, in a spectrum that reaches 1029 and whose widest gap runs from 544 to 785. Half is carried by free paths of over 0.68 nm, in modes that hold 3.8% of the heat capacity. Half is carried by phonons that are faster than 1.6 km/s, and half by those that live longer than 0.45 ps. These medians follow whichever modes still carry the heat, so more scattering can raise them.", "By frequency, in steps of 50 cm⁻¹ from zero, the shares of the heat are 32, 18, 13, 10, 7, 5, 3, 3, 3 and 3%, with 3% above 500. By branch, counted from the lowest at each wavevector, the first 6 carry 12, 16, 7, 5, 3 and 1%, and the other 99 together 56%.", "These are the 8 modes with the largest shares of the heat on this mesh of 225 wavevectors, each with its number of equivalent wavevectors, its frequency, speed and lifetime, and their joint share: branch 2 at q = (1/5, 0, 0), ×6, 32 cm⁻¹, 3.0 km/s, 3.1 ps, 5.1%; branch 1 at q = (1/5, 0, 0), ×6, 29 cm⁻¹, 2.6 km/s, 4.0 ps, 4.7%; branch 2 at q = (0, 1/5, 1/3), ×6, 31 cm⁻¹, 2.6 km/s, 3.8 ps, 3.8%; branch 1 at q = (0, 1/5, 1/3), ×6, 29 cm⁻¹, 2.3 km/s, 3.4 ps, 2.5%; branch 2 at q = (0, 0, 1/3), ×2, 17 cm⁻¹, 3.3 km/s, 8.0 ps, 2.4%; branch 1 at q = (0, 0, 1/3), ×2, 17 cm⁻¹, 3.3 km/s, 8.0 ps, 2.4%; branch 3 at q = (1/5, 0, 0), ×6, 43 cm⁻¹, 3.2 km/s, 0.93 ps, 1.7%; branch 4 at q = (1/5, 0, 1/3), ×6, 52 cm⁻¹, 4.1 km/s, 0.70 ps, 1.7%. The modes nearest Γ also stand for the longer waves that the mesh misses, so their shares, and those of the lowest frequencies, depend on the mesh. The four-phonon rates are sampled at random, so the lifetime and share of a mode that is scattered mostly that way can be far off.", "It would be 16% higher without four-phonon scattering, the same with one isotope of each element, and the same by relaxation times, which treat every collision as resisting the flow. Tunnelling between modes gives 78% of it, or 0.96 W/(m K), which is left out of the shares of the heat above. In grains of 100 nm, whose walls scatter every phonon, it is 1.22 W/(m K), or 99% as much. That includes 0.96 W/(m K) of tunnelling, which was calculated again with the walls' scattering added to the modes' widths. Of the heat in those grains, tunnelling aside, half is carried below 107 cm⁻¹ and nine tenths below 386, and the lowest three branches carry 33%. With tunnelling, the conductivity within such a grain is 1.21 W/(m K) along a, 1.21 along b and 1.25 along c. Tunnelling isn't calculated again for the mean values without four-phonon scattering and with one isotope of each element, but is held at 0.96 W/(m K).", "By the fitted force constants, the lowest optical mode at Γ is 49 cm⁻¹, moving the atoms mostly perpendicular to c, with 67% of its kinetic energy on Sr and 25% on O (16% on O4); and the lowest mode of the waves that double the cell, at q = (0, 1/2, 1), is 27 cm⁻¹, moving the atoms mostly perpendicular to c, with 54% of its kinetic energy on Sr and 34% on O (16% on O4). Under 40 cm⁻¹ the fit can be off by tens of cm⁻¹, and can hide a weak instability. A mode can be low because its atoms are heavy, so these shares needn't show which atom is held most loosely.", "At 600 K its phonons are strongly damped. Heat then also shifts their frequencies, which is left out, and can change the value by a third or more.", "A separate calculation of its harmonic spectrum, by frozen waves, found no imaginary mode at its own wavevectors."]}, "run_times": {"this_property": ["Drawing of randomly displaced supercells: 3 s on 4 vCPUs (AMD EPYC).", "r²SCAN single point, 52 runs: from 9 s (105 atoms, 2 k-points) to 55 s (175 atoms, 2 k-points) on 16 vCPUs, summing to 21 min.", "r²SCAN DFPT permittivity and Born charges with their ground state (35 atoms, 25 k-points, further k-points of its own for the field's response): 32 s on 16 vCPUs (AMD EPYC).", "phono3py and FourPhonon, phonon Boltzmann transport with three-phonon scattering and randomly sampled four-phonon processes, after a fit of force constants to given forces (35 atoms, 225 three-phonon q-points): 10 min on 16 vCPUs (AMD EPYC).", "Together these used 8.5 vCPU-hours."]}}